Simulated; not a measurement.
{"formula": "Cs2PbPdF6", "space_group": "Fm-3m", "property": "band gap", "method": {"name": "HSE06, without phonons or spin–orbit coupling", "program": "dft", "known_error": "In our one test on a magnet of a 4d or 5d metal HSE06's gap was about 2 eV wider than the measured one, and in 44 magnetic insulators of 3d metals it missed by 0.7 eV on average."}, "notes": ["Whether the gap is direct is judged in the zone of the magnetic cell, which is twice as large as the crystal's primitive cell and folds its bands.", "Excitations within a partly filled d shell can absorb light far below this gap.", "Spin–orbit coupling, which is left out, may change this gap.", "The remaining notes are on the crystal's structure and ground state.", "r²SCAN can choose the wrong magnetic order, or give one to a crystal that really has none."], "structure": {"cell": {"a": 9.196}, "sites": [["Cs", "8c", 0.25, 0.25, 0.25], ["Pb", "4a", 0, 0, 0], ["Pd", "4b", 0.5, 0.5, 0.5], ["F", "24e", 0.2623, 0, 0]], "relaxed_in": "r²SCAN", "starting_structure": "a calculated one from the Alexandria database"}, "values": {"band_gap_eV": 3.24, "gap_type": "indirect, but nearly direct", "least_direct_gap_eV": 3.27, "band_gap_with_spin_orbit_eV": null}, "ground_state": {"method": "r²SCAN", "program": "dft", "energy_above_hull_meV_per_atom": 20, "band_gap_eV": 1.82, "band_gap_with_spin_orbit_eV": 1.73, "magnetic_order": "antiferromagnetic"}, "notes_on_the_results": {"notes": ["HSE06 with spin–orbit coupling isn't set up here for magnets. The change that the coupling makes in r²SCAN would leave a gap of 3.15 eV, but what it does to this partly filled shell there needn't hold in HSE06."]}, "run_times": {"this_property": ["HSE06 single point with band energies (20 atoms, 25 k-points, bands at 3 k-points, spin-polarised): 53 s on 16 vCPUs (Intel Xeon)."]}}